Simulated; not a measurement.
{"formula": "Ag3AsSe4", "space_group": "I-42m", "property": "optical response and colour of a metal", "method": {"name": "r²SCAN+rVV10", "program": "dft", "known_error": "In our tests on 21 metals, its reflectance near 633 nm missed the measured one by 4 percentage points in the median, but by 19 to 28 in copper, TiN and AuAl₂, and in an earlier test by 38 in VN."}, "notes": ["The spectrum is that of independent particles, without local fields or spin–orbit coupling. The free electrons' damping isn't calculated, but taken as 0.1 eV. The transitions between bands are smeared by 0.1 eV, and their lifetimes, which would smooth peaks and dips, are left out.", "A reflectance is a flat surface's at normal incidence, and the colour is that of its mirror reflection in daylight. They and ε are means over polarisations. The film is free-standing and has that mean ε, and the sunlight is AM1.5G. The sphere is far smaller than the wavelength, and a value for a range is a mean over photon energy. The dip is the lowest clear local minimum from 390 to 750 nm, and its place is only rough.", "r²SCAN+rVV10 puts the filled d bands of Ag too high, so any transitions from them begin too low, in a true metal by some tenths of an eV.", "The remaining notes are on the crystal's structure and ground state.", "r²SCAN+rVV10 puts Cu's and Ag's filled d levels too high, so such a compound's gap is typically 0.6 to 1.1 eV too narrow, and can close."], "caution": "Some of these results are doubtful; see the notes after them.", "structure": {"cell": {"a": 5.969, "c": 11.518}, "sites": [["Ag", "2a", 0, 0, 0], ["Ag", "4d", 0, 0.5, 0.25], ["As", "2b", 0, 0, 0.5], ["Se", "8i", 0.2289, 0.2289, 0.3814]], "relaxed_in": "r²SCAN+rVV10", "starting_structure": "a guess, made by putting other elements into another crystal's structure, and relaxing or resizing it with learned potentials"}, "values": {"unscreened_plasma_energy_of_free_electrons_eV": null, "polarisation_of_plasmon_and_onset": "none, as they are those of the mean ε", "lowest_plasmon_eV": null, "interband_onset_eV": null, "reflectance_percent": {"450 nm": 32, "550 nm": 28, "633 nm": 23, "650 nm": 22}, "permittivity_at_633_nm": {"ε1": 7.3, "ε2": 2.8}, "dip_in_reflectance": {"wavelength_nm": 700, "reflectance_percent": 21}, "interband_ε2": {"0.5 eV": 3.8, "0.75 eV": 5.0, "1 eV": 11, "1.25 eV": 11, "1.5 eV": 6.1, "2 eV": 2.9, "3 eV": 9.5, "5 eV": 5.4}, "colour_CIELAB": {"L*": 59, "a*": -2, "b*": -7, "C*": 7}, "sunlight_absorbed_by_an_opaque_piece_percent": 69, "daylight_through_a_10_nm_film_percent": 60, "width_of_hyperbolic_range_eV": 0.0, "absorption_of_a_small_sphere_in_water_um2_per_um3": {"400 to 700 nm": 7.6, "700 to 1350 nm": 6.9}, "mean_interband_ε2_from_800_to_2500_nm": 7.9}, "ground_state": {"method": "r²SCAN+rVV10", "program": "dft", "energy_above_hull_meV_per_atom": 58, "magnetic_order": "none"}, "notes_on_the_results": {"notes": ["In this method it is a semimetal, whose few free carriers depend on how the Fermi level is smeared. Their plasma energy comes out under 0.1 eV, which is too rough to count as a value, and the plasmon gets none either.", "Up to 8 eV, the mean ε₂ of the transitions between bands has local peaks of 13 at 1.1 eV, 11 at 3.2 eV, 7.1 at 3.9 eV and 8.6 at 6.4 eV. It is already over 1 at 0.3 eV, the lowest energy that is looked at, so no onset is given.", "At 633 nm, depending on the polarisation, it reflects 23% across c and 25% along c, a contrast of 2 points.", "Between 0.5 and 5 eV, a small sphere of it in water absorbs with its most prominent peak at 3.40 eV, where its cross-section for each volume is 30 μm² per μm³ and ε is 2.4 + 6.7i for the polarisation that absorbs most. By 5 eV that cross-section has risen further, to 42. The sphere's plasmon needs ε₁ near −3.5 and a small ε₂.", "From 6.60 eV to 7.02 eV, ε₁ is negative for one polarisation and positive for another, and that is the widest of several such stretches. But to count as hyperbolic it has to be larger in size than ε₂ in both, and no such range is 0.05 eV wide. Within that stretch it comes nearest at 6.84 eV, where ε is −0.74 + 6.1i across c and 1.2 + 6.4i along c.", "The remaining notes are on the crystal's structure and ground state.", "Another structure of this formula, one built by analogy with a form of Ag₃PSe₄, in space group Pmn2_1, lies 19 meV per atom below the crystal."]}, "run_times": {"this_property": ["r²SCAN+rVV10 single point with independent-particle optics (8 atoms, 288 k-points, 57 empty bands): 17 min on 4 vCPUs (AMD EPYC)."]}}